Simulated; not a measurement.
{"subject": "Diffusion of one Ge adatom on bare TiN(100)", "series": ["Adatoms on bare TiN(100), in which the adatom changes", "Ge adatoms on bare faces of compounds and semiconductors, in which the substrate changes"], "substrate": "The cell has Ti₃₆N₃₆ and one adatom, in 8.96 × 8.96 Å at 90°, and is 21.9 Å high. The slab was cut from the bulk crystal, with 4 atomic layers. The lowest 2 are held at the bulk's places. Its lattice constants are r²SCAN+rVV10's. The clean slab was relaxed in each semilocal method, also from one random shake, which found nothing lower by over 0.02 eV.", "method": {"r²SCAN+rVV10": "Plane-wave PAW in the DFT code, with a cutoff of 510 eV (the middle of a smooth one), 4 × 4 k-points shifted off Γ, Gaussian smearing of 0.15 eV extrapolated to zero, and a dipole correction. Sites and saddles were run without spin, unless a test of each found a lower magnetic state. Each site and saddle is converged to 0.03 eV/Å on DFT's own forces, and each saddle's DFT curvature along its path is negative or nearly zero, unless a doubt says otherwise. Forces had an SCF tolerance of 1e-6 eV an atom, which is looser than the default. Each energy had the default, and the program's search for lower electronic states.", "rev-vdW-DF2": "Converged in the same way in the same cell, with a cutoff of 510 eV. Its points began at r²SCAN+rVV10's, and it had no search of its own for other sites or paths.", "RPBE": "Converged in the same way in the same cell, with a cutoff of 510 eV. Its points began at r²SCAN+rVV10's, and it had no search of its own for other sites or paths.", "search": "The learned potential PET-MAD-S v1.6.0, corrected to this case's 11 r²SCAN+rVV10 points, proposed the structures. From 6 unlike places it found 1 site and traced 1 path between sites. Exchange with the surface's atoms isn't covered. Every energy here is DFT's, but which sites a saddle joins, and the stability of each point in other directions, rest on that corrected potential.", "left_out": "The energies have no zero-point or thermal part, and no spin–orbit coupling. The cell is neutral, and the surface has no defects but those named."}, "known_errors": ["Against 87 measured barriers on flat faces, mostly of metals, r²SCAN+rVV10's median error is 26% (0.08 eV), more often too high than too low, which misses our mark of 20%. Between cases that share an adatom or a substrate and differ by over 0.1 eV, it has the right order in 169 of 186 pairs, with a mean error of 47% of the mean difference. The measurements have errors too, and those of different laboratories sometimes differ severalfold. Only 9 of them aren't on metals (Ge(001), Si(001), TiO2(110), graphene), and there the median error is 31% (0.09 eV), or 26% in PBEsol.", "Against 26 measured adsorption energies of metal atoms, nearly all on metals, r²SCAN+rVV10's median error is 26% (0.53 eV; always guessing the measured median gives 15%), and it binds too strongly in 21. That misses our mark of 10%.", "A harder search from other starts, begun on another potential, was made for 19 random cases of this sort (4 slower ones, on the less symmetric faces above all, had not ended, and may do worse). It changed 1 of 18 barriers by over 0.03 eV (+0.12 eV), and 3 more had a value in only one of the searches. Rearranged structures are only met by chance, and it met one over 0.1 eV below the usual search's lowest in 4 of those cases. In one its lowest site was 0.1 eV (3%) lower.", "Thicker or wider slabs of this sort weren't tried with an adatom."], "meanings": "An adsorption energy is from the clean slab and the free atom, and is negative where the atom binds. A barrier for hopping is the highest saddle on the lowest route that was found from the adatom's lowest site to a copy of it, less that site's energy. A structure counts as rearranged, and not as a site, if an atom of the slab has left its place, or if the adatom lies over 2 Å below where it would touch the slab from above (by covalent radii).", "doubts": ["Some of these results are doubtful; see the notes after them."], "energies_eV": {"barrier for hopping, in the easiest direction": {"r²SCAN+rVV10": 0.879, "rev-vdW-DF2": 0.721, "RPBE": 0.695}, "adsorption energy": {"r²SCAN+rVV10": -3.616, "rev-vdW-DF2": -3.419, "RPBE": -2.715}}, "agreement_between_methods": ["The barrier for hopping spans 0.184 eV among these 3 methods, or 24% of their mean size.", "The adsorption energy spans 0.901 eV among these 3 methods, or 28% of their mean size.", "They agree on the sign of each energy that more than one of them gives."], "rates_per_second": {"about": "At 25, 100, 250 and 400 °C, for crossing one copy of that saddle from the site that its barrier counts from, by transition-state theory with no tunnelling or recrossing. Every method takes r²SCAN+rVV10's prefactors, which treat the adatom alone, on a held slab, as a quantum harmonic oscillator. The prefactors haven't been checked against measurements, and an error of 0.1 eV in a barrier changes a rate 49-fold at 25 °C and 5.6-fold at 400 °C.", "hopping, in the easiest direction": {"prefactor": "2.0e12, 2.0e12, 2.0e12, 2.0e12 (from vibrations of 2.9, 2.9 and 7.1 THz at the site, and 5.0 and 6.0 THz across the saddle)", "r²SCAN+rVV10": "2.8e-3, 2.7e0, 6.8e3, 5.3e5", "rev-vdW-DF2": "1.3e0, 3.7e2, 2.3e5, 8.0e6", "RPBE": "3.6e0, 8.2e2, 4.0e5, 1.3e7", "fastest_over_slowest": "1.3e3, 3.1e2, 59, 24"}}, "routes_in_r²SCAN+rVV10": {"barrier for hopping, in the easiest direction": "Routes of this height span the whole plane. On the corrected potential one of them has 1 move, of 3.0 Å, and advances by (-3.0, 0.0) Å."}, "sites_and_saddles_in_r²SCAN+rVV10": {"lowest site": {"nearest_neighbours_A": "1 N at 1.94, 4 Ti at 2.85", "height_over_the_clean_slab's_outermost_atom_A": 1.78, "most_displaced_atom_of_the_slab": "N, by 0.16 Å", "adatom's_Bader_charge_e": -0.25, "adatom's_Hirshfeld_moment_muB": 0.0, "change_in_the_work_function_eV": 0.87, "atoms_around_the_adatom_A": "Ge 0.00 0.00 0.00; N 0.00 0.00 -1.94; Ti 1.53 1.53 -1.85; Ti 1.53 -1.53 -1.85; Ti -1.53 1.53 -1.85; Ti -1.53 -1.53 -1.85; N 3.01 0.00 -1.81; N -3.01 0.00 -1.81; N 0.00 3.01 -1.81; N 0.00 -3.01 -1.81; Ti 0.00 0.00 -3.91"}, "saddle of the hop": {"energy_over_the_lowest_site_eV": 0.879, "nearest_neighbours_A": "1 N at 2.25, 1 N at 2.26, 2 Ti at 2.51", "height_over_the_clean_slab's_outermost_atom_A": 1.77, "most_displaced_atom_of_the_slab": "Ti, by 0.15 Å", "adatom's_Bader_charge_e": 0.07, "adatom's_Hirshfeld_moment_muB": 0.0, "change_in_the_work_function_eV": 0.51, "adatom's_rough_share_of_the_motion_along_the_path": 0.97, "atoms_around_the_adatom_A": "Ge 0.00 0.00 0.00; N 1.46 0.00 -1.71; N -1.49 0.00 -1.71; Ti -0.01 -1.64 -1.90; Ti -0.01 1.64 -1.90; N 1.49 -3.01 -1.79; N 1.49 3.01 -1.79; N -1.52 -3.01 -1.79; N -1.52 3.01 -1.79; Ti 2.99 -1.50 -1.92; Ti 2.99 1.50 -1.92; Ti -3.02 -1.50 -1.92; Ti -3.02 1.50 -1.92; Ti 1.45 0.00 -3.87; Ti -1.48 0.00 -3.87"}}, "clean_surface": {"work_function_eV": {"r²SCAN+rVV10": 2.79, "rev-vdW-DF2": 3.18, "RPBE": 2.71}, "top_layer's_d_band_centre_from_the_Fermi_level_eV": {"r²SCAN+rVV10": {"Ti": 0.83}}}, "free_atom": {"moment_muB": {"r²SCAN+rVV10": 2.0, "rev-vdW-DF2": 2.0, "RPBE": 2.0}}, "notes_on_the_results": {"doubts": ["For the clean slab, the program warned in r²SCAN+rVV10 that it couldn't rule out a lower magnetic state.", "For the lowest site and saddle of the hop, the program warned in RPBE that some electron density remains in the middle of the vacuum."]}, "run_times": ["r²SCAN+rVV10 relaxation of a clean slab (72 atoms): 568 s on 16 vCPUs (AMD EPYC).", "search for sites and paths on the learned potential PET-MAD-S v1.6.0 (73 atoms): 71 s on 8 vCPUs (AMD EPYC).", "r²SCAN+rVV10 single points that steer the search in the DFT code (73 atoms): 306 s on 16 vCPUs (Intel Xeon).", "search for sites and paths on the learned potential PET-MAD-S v1.6.0, corrected to the DFT points so far, 2 runs (73 atoms): 150 to 225 s each on 8 vCPUs (AMD EPYC).", "r²SCAN+rVV10 points that settle a minimum, and its search for lower states, in the DFT code (73 atoms): 788 s on 16 vCPUs (Intel Xeon).", "r²SCAN+rVV10 points that settle a saddle, and its search for lower states, in the DFT code (73 atoms): 867 s on 16 vCPUs (Intel Xeon).", "r²SCAN+rVV10 single point of a clean slab, with the search for lower states, in the DFT code (72 atoms): 603 s on 16 vCPUs (AMD EPYC).", "r²SCAN+rVV10 states of a free atom in the DFT code (1 atoms): 141 s on 8 vCPUs (AMD EPYC).", "r²SCAN+rVV10 single points for the adatom's vibrations in the DFT code, 2 runs (73 atoms): 222 to 331 s each on 16 vCPUs (AMD EPYC, Intel Xeon 6975P-C).", "rev-vdW-DF2 relaxation of a clean slab, 2 runs (72 atoms): 22 to 269 s each on 16 vCPUs (AMD EPYC).", "rev-vdW-DF2 single point of a clean slab, with the search for lower states, in the DFT code (72 atoms): 230 s on 16 vCPUs (AMD EPYC).", "rev-vdW-DF2 states of a free atom in the DFT code (1 atoms): 90 s on 8 vCPUs (AMD EPYC).", "rev-vdW-DF2 points that settle a minimum, and its search for lower states, in the DFT code (73 atoms): 695 s on 16 vCPUs (Intel Xeon).", "rev-vdW-DF2 points that settle a saddle, and its search for lower states, in the DFT code (73 atoms): 474 s on 16 vCPUs (AMD EPYC).", "RPBE relaxation of a clean slab, 2 runs (72 atoms): 26 to 219 s each on 16 vCPUs (AMD EPYC).", "RPBE single point of a clean slab, with the search for lower states, in the DFT code (72 atoms): 207 s on 16 vCPUs (AMD EPYC).", "RPBE states of a free atom in the DFT code (1 atoms): 87 s on 8 vCPUs (AMD EPYC 9755).", "RPBE points that settle a minimum, and its search for lower states, in the DFT code (73 atoms): 259 s on 16 vCPUs (AMD EPYC).", "RPBE points that settle a saddle, and its search for lower states, in the DFT code (73 atoms): 562 s on 16 vCPUs (Intel Xeon)."]}